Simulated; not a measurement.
{"formula": "(NH4)2TeBr6", "space_group": "Fm-3m", "property": "relaxed structure and formation energy", "method": {"name": "r²SCAN+rVV10", "program": "dft", "known_error": "On molecular and organic crystals with hydrogen in our tests, none with a Hubbard U, it put 14 formation energies 0.1 eV per atom below their measured enthalpies, and made volumes 5% too small, on average. Its competing phases and elements may have used any of our builds. Put on one zero, their energies agreed within 0.13 meV per atom in nine of ten, but about one magnetic run in fifty ended in another state."}, "notes": ["A learned potential took the relaxation's first steps, and DFT finished it. No distortion of lower symmetry was looked for, except any that an order of spins or orbitals brings, so the crystal may be unstable against one.", "The values with spin–orbit coupling rest on a further run, with no atom moved. All the others leave it out.", "The hull is built from a list of measured and predicted phases of these elements, in the same method. Most of those were relaxed by a learned potential and then loosely by DFT, which in a few left the potential's cell as it was.", "The formation energy leaves out zero-point energy, which matters with so much hydrogen, and in our tests those of compounds rich in N–H bonds lay 0.06 to 0.19 eV per atom below their measured enthalpies.", "The cohesive energy is relative to free atoms, and not to free molecules.", "Our list of phases has no other structure of this formula, so none was compared."], "caution": "Some of these results are doubtful; see the notes after them.", "structure": {"cell": {"a": 10.635}, "sites": [["N", "8c", 0.25, 0.25, 0.25], ["H", "32f", 0.3057, 0.3057, 0.3057], ["Te", "4a", 0, 0, 0], ["Br", "24e", 0.2543, 0, 0]], "relaxed_in": "r²SCAN+rVV10", "before_relaxation": {"source": "a calculated one from the Open Quantum Materials Database", "space_group": "Fm-3m", "cell": {"a": 10.722}, "sites": [["N", "8c", 0.25, 0.25, 0.25], ["H", "32f", 0.3058, 0.3058, 0.3058], ["Te", "4a", 0, 0, 0], ["Br", "24e", 0.2537, 0, 0]]}}, "values": {"formation_energy_eV_per_atom": -0.553, "energy_above_hull_meV_per_atom": 0, "cohesive_energy_eV_per_atom": 2.89, "band_gap_eV": 1.94, "gap_is_direct": false, "least_direct_gap_eV": 2.28, "density_g_per_cm3": 3.55, "volume_Å3_per_atom": 17.69, "magnetic_order": "none", "formation_energy_with_spin_orbit_eV_per_atom": -0.549, "band_gap_with_spin_orbit_eV": 1.86, "least_direct_gap_with_spin_orbit_eV": 2.17, "dimensions_of_bonding": 0, "is_polar": false, "nearest_neighbours_Å": {"N–H": 1.03, "Te–Br": 2.7}, "neighbours": {"N": "4 H at 1.03 Å", "H": "1 N at 1.03 Å, facing 3 Br at 2.97 Å (N–H···Br 134°)", "Te": "6 Br at 2.70 Å [TeBr₆ octahedron]", "Br": "1 Te at 2.70 Å"}, "lowest_mixture_of_other_formulas": [{"formula": "NH4Br", "space_group": "P-43m", "share_of_atoms": 0.706, "formation_energy_eV_per_atom": -0.6, "structure_is_from": "the Materials Project"}, {"formula": "TeBr4", "space_group": "C2/c", "share_of_atoms": 0.294, "formation_energy_eV_per_atom": -0.4, "structure_is_from": "the Materials Project"}], "energy_above_that_mixture_meV_per_atom": -12}, "notes_on_the_results": {"notes": ["The strongest bonds, judged by their lengths, form separate TeBr₆ and NH₄ groups, and the shortest contact between those is H–Br at 2.97 Å. Between atoms other than H it is Br–Br at 3.70 Å.", "The formation energy is relative to N₂ molecules, H₂ molecules, trigonal Te and solid Br₂.", "The relaxed crystal is itself among the listed phases, one from OQMD.", "No moments survive from a start with parallel spins.", "The band gap is indirect, from W to L. The least direct gap lies at L.", "In our tests on crystals of molecules, so narrow a gap in r²SCAN+rVV10 was typically 25 to 40% narrower than HSE06's, which may itself be too narrow."]}, "run_times": {"relaxation_and_ground_state": ["r²SCAN+rVV10 single point, 2 runs (17 atoms, 3×3×3 k-mesh): 6 s and 8 s (spin-polarised) on 4 vCPUs (AMD EPYC).", "r²SCAN+rVV10 relaxation (17 atoms, 3×3×3 k-mesh, 6 steps): 10 s on 4 vCPUs (AMD EPYC).", "r²SCAN+rVV10 relaxation (17 atoms, 5×5×5 k-mesh, 2 steps): 5 s on 16 vCPUs (AMD EPYC).", "r²SCAN+rVV10 single point with band energies, 2 runs (17 atoms, 3×3×3 k-mesh): 7 s (bands at 22 k-points) and 8 s (bands at 13 k-points) on 4 vCPUs (AMD EPYC).", "r²SCAN+rVV10+SOC single point with band energies (17 atoms, 3×3×3 k-mesh, bands at 9 k-points): 6 s on 16 vCPUs (AMD EPYC).", "Together these used 5.5 vCPU-minutes."]}}